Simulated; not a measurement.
{"formula": "NdBi", "space_group": "Fm-3m", "property": "Bader charges", "method": {"name": "r²SCAN+rVV10, with Bader's analysis of the density", "program": "our DFT code", "known_error": "In our tests on ten compounds of lanthanides with 4f in the core, our DFT code's charge on the lanthanide was 0.03 to 0.08 e higher than VASP's, and no other element's differed by more."}, "notes": ["A Bader charge is not an oxidation state: in a salt it's usually smaller, and in an alloy it also counts how the atoms share the space.", "Our own script averages the atoms' charges, and gives any maximum of the density on a bond between two like atoms of a non-metal or metalloid to those atoms.", "Electrons between the atoms, as in an electride, count as an atom's unless the density has a maximum there.", "The values leave out spin–orbit coupling.", "The remaining notes are on the crystal's structure and ground state.", "Nd is calculated as trivalent, with its 4f electrons held in the core, so their moment and levels are left out. Its PAW file is pslibrary's, regenerated with an added f projector that was set by agreement with VASP.", "The ground state's values with spin–orbit coupling are our DFT code's without it, plus the changes that VASP finds in r²SCAN, since our DFT code can't add it with our PAW files that hold 4f electrons in the core."], "values": {"mean_charges_e": {"Nd": 1.55, "Bi": -1.55}, "mean_basin_volumes_Å3": {"Nd": 22.7, "Bi": 45.0}}, "structure": {"cell": {"a": 6.47}, "sites": [["Nd", "4a", 0, 0, 0], ["Bi", "4b", 0.5, 0.5, 0.5]], "relaxed_in": "r²SCAN+rVV10", "starting_structure": "a measured one from the Crystallography Open Database"}, "ground_state": {"method": "r²SCAN+rVV10", "program": "our DFT code", "energy_above_hull_meV_per_atom": 0, "magnetic_order_without_4f_moments": "none"}, "run_times": {"this_property": ["Our DFT code, r²SCAN+rVV10 single point with Bader charges (2 atoms, 15×15×15 k-mesh): 8 s on 4 vCPUs (AMD EPYC)."]}}